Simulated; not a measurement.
{"formula": "ThI2Br2", "space_group": "C2/m", "property": "band gap", "method": {"name": "HSE06, without phonons or spin–orbit coupling, but for the values that name the coupling", "program": "dft", "known_error": "In our tests on 150 semiconductors to which it gave 1 to 4 eV, HSE06 missed the measured gap by 0.3 eV on average, and was up to about 1 eV too narrow in ionic ones."}, "notes": ["HSE06's band edges were sought on its k-mesh, at points where the ground state's bands lie at or near their edges, and where its own levels pointed to a narrower gap. So a place that symmetry doesn't fix is usually taken from those bands, and is only rough.", "The change that spin–orbit coupling makes to the gap is from HSE06 made self-consistent with it.", "In our tests on 16 gaps under 4 eV, HSE06 with the coupling was 0.2 eV narrower than measured on average, and it can be 1 eV narrower in an ionic crystal.", "Coordinates of k are in the reciprocal axes of the conventional cell."], "values": {"band_gap_eV": 3.66, "gap_type": "indirect", "valence_top_at": "Γ", "conduction_bottom_at": "zone-boundary point k = (1, 0, −0.5)", "least_direct_gap_eV": 3.85, "least_direct_gap_at": "near k = (0.08, 0, 0.25)", "band_gap_with_spin_orbit_eV": 3.54, "least_direct_gap_with_spin_orbit_eV": 3.68}, "structure": {"cell": {"a": 11.614, "b": 9.693, "c": 7.144, "beta": 100.43}, "sites": [["Th", "4i", 0.1916, 0, 0.4399], ["I", "8j", 0.1259, 0.306, 0.2973], ["Br", "4i", 0.0617, 0, 0.7574], ["Br", "4i", 0.3253, 0, 0.1666]], "relaxed_in": "r²SCAN+rVV10", "starting_structure": "a calculated one, made by putting other elements into a structure from the Materials Project or the Crystallography Open Database and relaxing it with the learned potential PET-OMat"}, "ground_state": {"method": "r²SCAN+rVV10", "program": "dft", "energy_above_hull_meV_per_atom": 42, "band_gap_eV": 2.96, "band_gap_with_spin_orbit_eV": 2.88, "magnetic_order": "none"}, "run_times": {"this_property": ["HSE06 single point with band energies, 3 runs (10 atoms): from 15 s (36 k-points, bands at 3 k-points) to 22 s (36 k-points, bands at 1 k-point) on 16 vCPUs, summing to 58 s.", "HSE06+SOC single point with band energies (10 atoms, 12 k-points, bands at 2 k-points): 2.8 min on 16 vCPUs (Intel Xeon).", "Together these used 61 vCPU-minutes."]}}